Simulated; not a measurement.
{"formula": "MgTi5Ir6", "space_group": "Immm", "property": "optical response and colour of a metal", "method": {"name": "r²SCAN", "program": "dft", "known_error": "In our tests on 21 metals, its reflectance near 633 nm missed the measured one by 4 percentage points in the median, but by 19 to 28 in copper, TiN and AuAl₂, and in an earlier test by 38 in VN."}, "notes": ["The spectrum is that of independent particles, without local fields or spin–orbit coupling. The free electrons' damping isn't calculated, but taken as 0.1 eV. The transitions between bands are smeared by 0.1 eV, and their lifetimes, which would smooth peaks and dips, are left out.", "A reflectance is a flat surface's at normal incidence, and the colour is that of its mirror reflection in daylight. They and ε are means over polarisations. The film is free-standing and has that mean ε, and the sunlight is AM1.5G. The sphere is far smaller than the wavelength, and a value for a range is a mean over photon energy. The dip is the lowest clear local minimum from 390 to 750 nm, and its place is only rough.", "The lowest plasmon is taken as the first energy at which ε₁ rises through zero with an ε₂ under 2, or under 5 if that zero is sharp. The strongest peak of energy loss can lie far higher. Over 8 eV ε₁ often grazes zero, so the plasmon can be many eV wide, and another zero could have counted. Its energy hasn't been tested against measurement."], "structure": {"cell": {"a": 4.189, "b": 6.823, "c": 12.502}, "sites": [["Mg", "2a", 0, 0, 0], ["Ti", "2d", 0.5, 0, 0.5], ["Ti", "4i", 0, 0, 0.3273], ["Ti", "4j", 0.5, 0, 0.1585], ["Ir", "4h", 0, 0.2339, 0.5], ["Ir", "8l", 0, 0.26, 0.1691]], "relaxed_in": "r²SCAN", "starting_structure": "a calculated one from the Alexandria database"}, "values": {"unscreened_plasma_energy_of_free_electrons_eV": 4.42, "least_unscreened_plasma_energy_over_polarisations_eV": 3.01, "polarisation_of_plasmon_and_onset": "along b", "lowest_plasmon_eV": 13.42, "interband_onset_eV": null, "reflectance_percent": {"450 nm": 55, "550 nm": 54, "633 nm": 54, "650 nm": 54}, "permittivity_at_633_nm": {"ε1": 17, "ε2": 31}, "dip_in_reflectance": {"wavelength_nm": 690, "reflectance_percent": 53}, "interband_ε2": {"0.5 eV": 25, "0.75 eV": 16, "1 eV": 19, "1.25 eV": 21, "1.5 eV": 23, "2 eV": 31, "3 eV": 25, "5 eV": 13}, "colour_CIELAB": {"L*": 79, "a*": 0, "b*": -1, "C*": 1}, "sunlight_absorbed_by_an_opaque_piece_percent": 43, "daylight_through_a_10_nm_film_percent": 14, "width_of_hyperbolic_range_eV": 0.28, "absorption_of_a_small_sphere_in_water_um2_per_um3": {"400 to 700 nm": 8.4, "700 to 1350 nm": 4.1}, "mean_interband_ε2_from_800_to_2500_nm": 20}, "ground_state": {"method": "r²SCAN", "program": "dft", "energy_above_hull_meV_per_atom": 31, "magnetic_order": "none"}, "notes_on_the_results": {"notes": ["The free electrons' plasma energy is 4.42 eV (3.1 along a, 6.3 along b and 3.0 along c). The plasmon is given for light polarised along b, where the crystal conducts best. That polarisation's ε₁ first rises through zero at 1.68 eV, but with an ε₂ of 15 that is too damped to count as a plasmon. The lowest zero that is sharp, or has little loss, is the plasmon at 13.42 eV.", "Up to 8 eV, the mean ε₂ of the transitions between bands has a local peak of 32 at 2.1 eV. For light polarised along b, the ε₂ of the transitions between bands is already over 1 at 0.3 eV, the lowest energy that is looked at, so no onset is given. A clear window, in which it stays under 1 just above the plasmon, is looked for only where the plasmon lies under 5 eV.", "At 633 nm, by axis, ε is 22 + 38i along a, 5.0 + 14i along b and 25 + 40i along c. Depending on the polarisation, it reflects 59% along a, 43% along b and 60% along c, a contrast of 17 points.", "The absorption of a small sphere of it in water has no strong, clear peak between 0.5 and 5 eV, but rises to 38 μm² per μm³ by 5 eV. The sphere's plasmon needs ε₁ near −3.5 and a small ε₂.", "From 0.77 eV to 1.05 eV the crystal is hyperbolic: ε₁ is negative for one polarisation and positive for another, and in both larger in size than ε₂. The loss matters least at 0.88 eV, where ε is 22 + 18i along a, −37 + 24i along b and 24 + 18i along c. Its lower end is set by the positive ε₁, and just beyond it ε is 15 + 15i along c. Its upper end is set by the negative ε₁, and just beyond it ε is −21 + 21i along b."]}, "run_times": {"this_property": ["r²SCAN single point with independent-particle optics (12 atoms, 432 k-points, 199 bands, k·p interpolation between the k-points): 4.9 min on 4 vCPUs (Intel Xeon)."]}}